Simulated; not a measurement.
{"formula": "Sc3Co6Si2", "space_group": "Im-3m", "property": "electric field gradients and quadrupole couplings", "method": {"name": "r²SCAN", "program": "dft", "known_error": "In our tests on 74 crystals, none a known magnet or with a U, 83 quadrupole couplings lay typically 10% from the measured ones, but small ones can be far off, and in four salts with nearly degenerate d orbitals Fe's Mössbauer splittings were mostly 1.6 to 3 times too large."}, "notes": ["The gradients are for atoms at rest. Vzz is the tensor's principal value of largest size. A coupling is the size of eQVzz/h, for the isotope's tabulated quadrupole moment Q (Stone, IAEA, INDC(NDS)-0833, 2021).", "The gradients are those of the magnetic state, whose order, uneven filling of the orbitals or slight distortion can give a site a gradient or an asymmetry that the structure's symmetry forbids. Where it makes a site's atoms differ, the largest is given. An NQR line leaves out the hyperfine field of that order, which would split it.", "The remaining notes are on the crystal's structure and ground state.", "r²SCAN puts the magnetic metals Cr, Fe and Co too low in energy beside many of their compounds, so one that has been made can seem unstable, most of all where that element is among its competing phases.", "r²SCAN can give a metal moments that are too large, or that the real one lacks, and can choose the wrong order."], "caution": "Some of these results are doubtful; see the notes after them.", "structure": {"cell": {"a": 8.443}, "sites": [["Sc", "12e", 0.2839, 0, 0], ["Co", "24h", 0, 0.3378, 0.3378], ["Si", "8c", 0.25, 0.25, 0.25]], "relaxed_in": "r²SCAN", "starting_structure": "a calculated one from the Alexandria database"}, "values": {"sites": {"Sc": {"Vzz_1e21_V_per_m2": 1.56, "asymmetry": 0.0, "Vzz_axis": "along ⟨100⟩", "isotope": "45Sc", "quadrupole_coupling_size_MHz": 8.32, "highest_NQR_line_MHz": 1.78}, "Co": {"Vzz_1e21_V_per_m2": 1.78, "asymmetry": 0.91, "isotope": "59Co", "quadrupole_coupling_size_MHz": 18.1, "highest_NQR_line_MHz": 3.54}, "Si": {"Vzz_1e21_V_per_m2": 2.67, "asymmetry": 0.0}}}, "ground_state": {"method": "r²SCAN", "program": "dft", "energy_above_hull_meV_per_atom": 20, "magnetic_order": "ferromagnetic"}, "notes_on_the_results": {"notes": ["Among the atoms of Sc, Vzz lies along 3 different directions.", "At Co and Si, a coarser mesh of k-points may change the gradient by up to a quarter, or by 0.04 × 10²¹ V/m² where it is small.", "Where the asymmetry is near 1, Vzz's sign and axis say little."]}, "run_times": {"this_property": ["r²SCAN single point with electric field gradients, 2 runs (22 atoms, spin-polarised): 33 s (7×7×7 k-mesh) and 46 s (9×9×9 k-mesh) on 16 vCPUs (AMD EPYC)."]}}